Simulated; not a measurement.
{"property": "hyperfine couplings of a paramagnetic defect, as ESR and ENDOR would see them", "host": "monoclinic HfO₂", "formula": "HfO2", "defect": "Ca on a site of Hf next to S on a site of O", "symbol": "Ca_Hf–S_O", "charge": 1, "spin_S": "1/2", "lies_on": "site 2 of O's 2 kinds (3 Hf at a mean 2.08 Å in the crystal)", "method": "Every coupling is calculated by DFT, and not measured, in the plane-wave PAW program VASP 6.6.1 (a patched build), with the tensors as in Szász, Hornos, Marsman and Gali (Phys. Rev. B 88, 075202). Each is under its method's name: the screened hybrid HSE06; DD-PBE0, an unscreened hybrid with a share of 1/ε∞ = 0.22 of exact exchange (with ε∞ from r²SCAN in our DFT code); the meta-GGA r²SCAN; or the GGA PBEsol. With less exact exchange a trapped carrier tends to spread further. The cell has 144 sites, on r²SCAN's lattice from our DFT code, with the Γ point alone, a cutoff of 400 eV and the PAW files Ca_sv_GW, Hf_sv, O and S_GW. The starting structure and the spin came from an earlier search over sites, shapes and spins, in r²SCAN and HSE06 in our DFT code. HSE06 relaxed it at that spin, aiming at forces under 0.05 eV/Å. Each method was then made self-consistent at that one structure and spin, from HSE06's orbitals. The contact term includes VASP's perturbative term for the core's polarisation at O, which VASP finds with a GGA's potential in every method. It leaves out the frozen core's polarisation at Ca, Hf and S. No quadrupole coupling is given for Hf, as the field gradient there depends too much on the PAW file or on spin–orbit coupling. The calculation is scalar-relativistic, with no spin–orbit coupling, and so has no g shift and no orbital term. It has no vibrations either. Nuclear spins, moments and abundances are from EasySpin's table, after Stone (IAEA INDC(NDS)-0658 and 0650).", "lab_check": "For nuclei other than transition-metal guests' own, the method passed its check against 73 measured couplings of 45 centres: HSE06's median error in a coupling's size was 7%, with 65 within 30%. DD-PBE0's was 7%, r²SCAN's 10% and PBEsol's 19%. HSE06's median error in 16 measured quadrupole couplings' sizes was 8%, and 58 of 71 centres had the point group of their source's model. Signs weren't checked, and many of the measured values were read from abstracts or from others' tables. Another 8 measured centres have no finished calculation.", "known_error": "In tests in HSE06 on a few centres, the largest coupling of the atom with the most spin changed by up to 7% in a cell twice as large (5 centres, in SiC, AlN, Si₃N₄ and HfO₂), by up to 3% with a higher cutoff and finer grids (9 centres), and by under 1% when relaxed further (10). In the first two of those tests, weaker couplings changed by up to 11% and 6%. All of those were at the Γ point. For five more centres in smaller cells of InGaZnO₄, In₂O₃ and ZnO, three of them at a mean-value point, the higher cutoff and finer grids changed none by over 4%. In narrower gaps the spin reaches further, and the errors are larger: for Se⁺ in Si, in PBEsol, 512 sites on a mesh changed the nearest Si's coupling by about 20%, and a weaker one by over a factor of two. Each PAW file was tested on a few small radicals or free ions, against all-electron X2C in PySCF in the same functional, with the coupling's operator by our own code. Each isotope below has VASP's error in a for the worst test with s-like spin, and for the worst with pure p or d spin, whose a comes from polarisation alone, where there was such a test. Those errors are percentages of the all-electron HSE06 value, and a positive one lies on the side away from zero. With p or d spin, much of r²SCAN's and PBEsol's difference from HSE06 in a is this error in the core's treatment, so b and the atoms' spins compare the functionals more fairly. The field gradients weren't tested in that way. Quadrupole couplings of B, Zn, Ga, Ge and In may be somewhat off. Searching 61 defects again, with three times the random moves, found a lower state at 7 of their 183 stable charges (4%).", "definitions": "Couplings are for H = S·A·I, with the state's whole spin S, and include the sign of the isotope's magnetic moment. The isotropic part a is the contact term. The axial part b is half of the dipolar principal value of largest size, so an axial tensor has a + 2b along its axis and a − b across it. At g = 2, 28.0 MHz splits a line by 1 mT. Vzz is the electric field gradient's principal value of largest size, and η is |Vxx − Vyy|/|Vzz|. In the methods other than HSE06, b and Vzz are from the principal values whose axes lie nearest to HSE06's. An atom's spin is the net spin, in electrons, of all the space that is nearer to it than to any other atom, so a vacancy's is shared among its neighbours. The parts by angular momentum are those within its PAW sphere, which misses much of a diffuse orbital and can take in some of a neighbour's. Places are in Å from the defect's middle. They and the axes are in the Cartesian frame of the primitive cell below. A small v is a vacancy.", "notes": ["In the search this charge was never the lowest, at any Fermi level in the gap, so it would be seen only out of equilibrium, as after light or irradiation."], "structure_in_HSE06": {"in_words": "One S lies between the sites, with 2 O at 1.64 to 2.09 Å, 2 Hf at 2.50 to 2.60 Å and 1 Ca at 2.68 Å. One Ca lies on a 7-fold site of Hf, with 6 O at 2.15 to 2.42 Å and 1 S at 2.68 Å. A 3-fold site of O is empty, 1.47 Å from the S and 2.25 Å from the Ca. Those two atoms are 2.68 Å apart.", "atoms_as_element_x_y_z_spin": ["S 0.33 -0.97 0.68 0.48", "Ca -0.79 1.36 -0.01 0.02", "O 0.27 0.23 1.79 0.14", "O 1.01 -2.91 0.30 0.24", "O -1.49 2.75 -1.50 0.00", "O 1.22 2.18 0.33 0.00", "O -1.91 2.78 1.29 0.00", "Hf -0.35 -1.10 -2.68 0.00", "O -1.75 0.01 -1.65 0.02", "Hf 2.52 -1.49 -0.42 0.00", "O -2.36 -0.06 1.16 0.00", "O 1.45 -2.02 -2.15 0.01", "Hf -1.28 -1.13 2.71 0.00", "O 0.51 -2.20 2.99 0.04", "O 0.86 0.46 -3.19 0.00", "O -1.87 -2.62 1.28 0.00", "O 2.96 0.01 1.00 0.01", "O -1.32 -2.58 -1.35 0.01"]}, "spin_on_all_atoms_by_element": {"HSE06": {"Ca": 0.02, "Hf": 0.01, "O": 0.49, "S": 0.48}, "DD-PBE0": {"Ca": 0.02, "Hf": 0.01, "O": 0.49, "S": 0.47}, "r²SCAN": {"Ca": 0.02, "Hf": 0.01, "O": 0.51, "S": 0.46}, "PBEsol": {"Ca": 0.02, "Hf": 0.02, "O": 0.52, "S": 0.44}}, "isotopes": {"³³S": {"I": "3/2", "γ/2π_MHz/T": 3.272, "Q_barn": -0.0678, "natural_abundance_percent": 0.76, "tests_on_radicals": {"with s-like spin": {"all_electron_a_in_HSE06_MHz": 230, "VASP's_error_percent": {"HSE06": 1, "r²SCAN": -3, "PBEsol": 3}}, "with pure p spin": {"all_electron_a_in_HSE06_MHz": 34.3, "VASP's_error_percent": {"HSE06": -1, "r²SCAN": -18, "PBEsol": 18}}, "VASP's_error_in_b_in_HSE06_percent": 0}}, "⁴³Ca": {"I": "7/2", "γ/2π_MHz/T": -2.869, "Q_barn": -0.0408, "natural_abundance_percent": 0.135, "tests_on_radicals": {"with s-like spin": {"all_electron_a_in_HSE06_MHz": -299, "VASP's_error_percent": {"HSE06": 2, "r²SCAN": 3, "PBEsol": 3}}, "VASP's_error_in_b_in_HSE06_percent": -3}}, "¹⁷O": {"I": "5/2", "γ/2π_MHz/T": -5.774, "Q_barn": -0.0256, "natural_abundance_percent": 0.038, "tests_on_radicals": {"with s-like spin": {"all_electron_a_in_HSE06_MHz": -275, "VASP's_error_percent": {"HSE06": 3, "r²SCAN": 15, "PBEsol": 6}}, "with pure p spin": {"all_electron_a_in_HSE06_MHz": -58.8, "VASP's_error_percent": {"HSE06": 5, "r²SCAN": 69, "PBEsol": 19}}, "VASP's_error_in_b_in_HSE06_percent": 2}}, "¹⁷⁷Hf": {"I": "7/2", "γ/2π_MHz/T": 1.728, "Q_barn": 3.37, "natural_abundance_percent": 18.6, "tests_on_radicals": {"with pure d spin": "none", "with s-like spin": {"all_electron_a_in_HSE06_MHz": 511, "VASP's_error_percent": {"HSE06": 10, "r²SCAN": 10, "PBEsol": 12}}, "VASP's_error_in_b_in_HSE06_percent": -7}}}, "about_the_shells": "No symmetry was imposed on the runs. The approximate point group has those of the crystal's operations that keep the nearby atoms within 0.07 Å (0.2 Å in a flexible network, if its bonds match), and the main spins and their couplings within 15%, in HSE06 or on a mesh if one was run. Spins and tensors are averaged over it, since the supercell and its k-point often have less symmetry than the defect. Where they split like nuclei by more than that, the group found is too low. A shell is the nuclei of one element that lie about as far from the defect's middle and whose principal values match within about 5% of the largest, by symmetry or by chance. Its values are their mean, and its place, neighbours and axis are those of one of them. Only the defect's own atoms, those with the most spin and the most strongly coupled are given, and none that lies nearly as close to the defect's image in the next cell. The values are for one frozen structure, whose spin can be gathered on fewer atoms than ESR finds. A real centre that hops or tunnels between like distortions shows their average, and one on another of the host's sites may differ.", "approximate_point_group": "C1", "shells": [{"nucleus": "³³S", "count": 1, "role": "the defect's own and the one with the most spin in HSE06", "place_Å": "0.33 -0.97 0.68", "neighbours": "1 O at 1.64 Å, 2 Hf at 2.50 to 2.60 Å and 1 Ca at 2.68 Å", "spin_on_each_atom": {"HSE06": 0.478, "DD-PBE0": 0.475, "r²SCAN": 0.461, "PBEsol": 0.437}, "spin_in_its_sphere_in_HSE06": {"s": 0.04, "p": 0.297, "d": 0.009}, "isotropic_a_MHz": {"HSE06": 178, "DD-PBE0": 174, "r²SCAN": 195, "PBEsol": 159}, "axial_b_MHz": {"HSE06": 52.2, "DD-PBE0": 51.8, "r²SCAN": 49.8, "PBEsol": 46.2}, "principal_values_in_HSE06_MHz": [282, 129, 122], "axis_of_b_in_HSE06": "0.50 -0.55 0.67", "quadrupole_coupling_eQVzz/h_MHz": {"HSE06": -48.3, "DD-PBE0": -48.1, "r²SCAN": -47.2, "PBEsol": -45.3}, "η_in_HSE06": 0.91}, {"nucleus": "⁴³Ca", "count": 1, "role": "the defect's own", "place_Å": "-0.79 1.36 -0.01", "from_the_nearest_atom_with_the_most_spin_Å": 2.68, "neighbours": "6 O at 2.15 to 2.42 Å and 1 S at 2.68 Å", "spin_on_each_atom": {"HSE06": 0.02, "DD-PBE0": 0.02, "r²SCAN": 0.02, "PBEsol": 0.023}, "spin_in_its_sphere_in_HSE06": {"p": 0.001, "d": 0.009}, "isotropic_a_MHz": {"HSE06": -0.27, "DD-PBE0": -0.26, "r²SCAN": -0.61, "PBEsol": -0.44}, "axial_b_MHz": {"HSE06": -0.96, "DD-PBE0": -0.95, "r²SCAN": -0.94, "PBEsol": -0.9}, "principal_values_in_HSE06_MHz": [-2.18, 0.74, 0.64], "axis_of_b_in_HSE06": "-0.40 0.82 0.41", "quadrupole_coupling_eQVzz/h_MHz": {"HSE06": -3.35, "DD-PBE0": -3.34, "r²SCAN": -3.36, "PBEsol": -3.18}, "η_in_HSE06": 0.48}, {"nucleus": "¹⁷O", "count": 1, "place_Å": "1.01 -2.91 0.30", "from_the_nearest_atom_with_the_most_spin_Å": 2.09, "neighbours": "1 S at 2.09 Å and 3 Hf at 2.15 to 2.20 Å", "spin_on_each_atom": {"HSE06": 0.238, "DD-PBE0": 0.235, "r²SCAN": 0.23, "PBEsol": 0.209}, "spin_in_its_sphere_in_HSE06": {"s": 0.008, "p": 0.202}, "isotropic_a_MHz": {"HSE06": -56.8, "DD-PBE0": -54.7, "r²SCAN": -64.5, "PBEsol": -40.6}, "core's_part_of_a_in_HSE06_MHz": 33.5, "axial_b_MHz": {"HSE06": -39.7, "DD-PBE0": -39.2, "r²SCAN": -38.5, "PBEsol": -33.1}, "principal_values_in_HSE06_MHz": [-136, -17.5, -16.6], "axis_of_b_in_HSE06": "-0.22 0.84 0.49", "quadrupole_coupling_eQVzz/h_MHz": {"HSE06": -4.44, "DD-PBE0": -4.41, "r²SCAN": -4.5, "PBEsol": -3.96}, "η_in_HSE06": 0.29}, {"nucleus": "¹⁷O", "count": 1, "place_Å": "0.27 0.23 1.79", "from_the_nearest_atom_with_the_most_spin_Å": 1.64, "neighbours": "1 S at 1.64 Å, 2 Hf at 2.19 to 2.26 Å and 1 Ca at 2.38 Å", "spin_on_each_atom": {"HSE06": 0.142, "DD-PBE0": 0.142, "r²SCAN": 0.144, "PBEsol": 0.143}, "spin_in_its_sphere_in_HSE06": {"s": 0.003, "p": 0.115}, "isotropic_a_MHz": {"HSE06": -20.9, "DD-PBE0": -20.1, "r²SCAN": -29.9, "PBEsol": -16.2}, "core's_part_of_a_in_HSE06_MHz": 20.3, "axial_b_MHz": {"HSE06": -26.1, "DD-PBE0": -26.0, "r²SCAN": -25.8, "PBEsol": -23.8}, "principal_values_in_HSE06_MHz": [-73.1, 7.27, 3.29], "axis_of_b_in_HSE06": "-0.45 0.87 -0.21", "quadrupole_coupling_eQVzz/h_MHz": {"HSE06": -8.28, "DD-PBE0": -8.23, "r²SCAN": -8.16, "PBEsol": -7.38}, "η_in_HSE06": 0.11}, {"nucleus": "¹⁷O", "count": 1, "place_Å": "0.51 -2.20 2.99", "from_the_nearest_atom_with_the_most_spin_Å": 2.62, "neighbours": "3 Hf at 2.04 to 2.13 Å", "spin_on_each_atom": {"HSE06": 0.036, "DD-PBE0": 0.037, "r²SCAN": 0.039, "PBEsol": 0.042}, "spin_in_its_sphere_in_HSE06": {"s": 0.002, "p": 0.027}, "isotropic_a_MHz": {"HSE06": -11.3, "DD-PBE0": -11.0, "r²SCAN": -13.3, "PBEsol": -8.6}, "core's_part_of_a_in_HSE06_MHz": 4.39, "axial_b_MHz": {"HSE06": -5.73, "DD-PBE0": -5.78, "r²SCAN": -6.19, "PBEsol": -6.22}, "principal_values_in_HSE06_MHz": [-22.8, -5.63, -5.54], "axis_of_b_in_HSE06": "-0.09 -0.39 0.92", "quadrupole_coupling_eQVzz/h_MHz": {"HSE06": 0.9, "DD-PBE0": 0.87, "r²SCAN": 0.75, "PBEsol": 0.77}, "η_in_HSE06": 0.58}, {"nucleus": "¹⁷⁷Hf", "count": 1, "place_Å": "2.52 -1.49 -0.42", "from_the_nearest_atom_with_the_most_spin_Å": 2.5, "neighbours": "6 O at 2.02 to 2.20 Å and 1 S at 2.50 Å", "spin_on_each_atom": {"HSE06": -0.001, "DD-PBE0": -0.001, "r²SCAN": -0.001, "PBEsol": 0.004}, "spin_in_its_sphere_in_HSE06": {"d": -0.004}, "isotropic_a_MHz": {"HSE06": -10.4, "DD-PBE0": -10.1, "r²SCAN": -11.9, "PBEsol": -8.27}, "axial_b_MHz": {"HSE06": 0.72, "DD-PBE0": 0.73, "r²SCAN": 0.7, "PBEsol": 0.74}, "principal_values_in_HSE06_MHz": [-11.7, -10.5, -8.93]}, {"nucleus": "¹⁷O", "count": 1, "place_Å": "2.96 0.01 1.00", "from_the_nearest_atom_with_the_most_spin_Å": 2.82, "neighbours": "4 Hf at 2.12 to 2.28 Å", "spin_on_each_atom": {"HSE06": 0.012, "DD-PBE0": 0.012, "r²SCAN": 0.013, "PBEsol": 0.015}, "spin_in_its_sphere_in_HSE06": {"s": 0.001, "p": 0.008}, "isotropic_a_MHz": {"HSE06": -4.43, "DD-PBE0": -4.38, "r²SCAN": -5.18, "PBEsol": -4.08}, "core's_part_of_a_in_HSE06_MHz": 1.35, "axial_b_MHz": {"HSE06": -2.01, "DD-PBE0": -2.03, "r²SCAN": -2.29, "PBEsol": -2.2}, "principal_values_in_HSE06_MHz": [-8.45, -2.51, -2.32], "axis_of_b_in_HSE06": "0.80 0.60 -0.01", "quadrupole_coupling_eQVzz/h_MHz": {"HSE06": -0.97, "DD-PBE0": -0.95, "r²SCAN": -0.9, "PBEsol": -0.84}, "η_in_HSE06": 0.46}, {"nucleus": "¹⁷O", "count": 1, "place_Å": "-1.75 0.01 -1.65", "from_the_nearest_atom_with_the_most_spin_Å": 3.27, "neighbours": "3 Hf at 2.07 to 2.27 Å and 1 Ca at 2.33 Å", "spin_on_each_atom": {"HSE06": 0.016, "DD-PBE0": 0.016, "r²SCAN": 0.018, "PBEsol": 0.02}, "spin_in_its_sphere_in_HSE06": {"p": 0.011}, "isotropic_a_MHz": {"HSE06": -3.38, "DD-PBE0": -3.28, "r²SCAN": -4.33, "PBEsol": -2.7}, "core's_part_of_a_in_HSE06_MHz": 1.81, "axial_b_MHz": {"HSE06": -2.32, "DD-PBE0": -2.36, "r²SCAN": -2.65, "PBEsol": -2.79}, "principal_values_in_HSE06_MHz": [-8.01, -1.09, -1.05], "axis_of_b_in_HSE06": "0.68 -0.22 0.70", "quadrupole_coupling_eQVzz/h_MHz": {"HSE06": 1.75, "DD-PBE0": 1.73, "r²SCAN": 1.7, "PBEsol": 1.57}, "η_in_HSE06": 0.14}], "agreement_between_methods": {"about": "Each is against HSE06. The overlap is 1 − Σ|s − s′|/Σ(|s| + |s′|) over all atoms, and is 1 where their spins are the same. The counts and the mean are over the shells above that have a principal value of 5 MHz or more in HSE06, and the mean is of the changes' sizes, in the principal value whose axis lies nearest to that of HSE06's largest. DD-PBE0 has nearly HSE06's share of exact exchange in this host, so their agreement is little test.", "DD-PBE0": {"overlap_of_the_atoms'_spins": 0.99, "shells_with_the_same_sign_of_a": "7 of 7", "same_strongest_shell": true, "mean_change_in_the_largest_principal_value_percent": 1}, "r²SCAN": {"overlap_of_the_atoms'_spins": 0.98, "shells_with_the_same_sign_of_a": "7 of 7", "same_strongest_shell": true, "mean_change_in_the_largest_principal_value_percent": 12}, "PBEsol": {"overlap_of_the_atoms'_spins": 0.93, "shells_with_the_same_sign_of_a": "7 of 7", "same_strongest_shell": true, "mean_change_in_the_largest_principal_value_percent": 11}}, "host_crystal": {"space_group": "P2_1/c", "primitive_cell_Å": ["5.1136 0.0000 -0.0068", "0.0000 5.1816 0.0000", "-0.8647 0.0000 5.2237"], "supercell_matrix": [[-1, 2, -1], [1, 2, 1], [2, -1, -1]], "nearest_image_Å": 12.4}, "run_times": ["a rough start in PBEsol or PBEsol+U, an HSE06 relaxation, and the couplings in HSE06 and then in the three other methods, in VASP (144 atoms): 5,565 s on 16 vCPUs (Intel Xeon)."]}